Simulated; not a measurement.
{"formula": "YNi2CuGa4", "space_group": "R-3m", "property": "relaxed structure and formation energy", "method": {"name": "r²SCAN", "program": "dft", "known_error": "On alloys and other crystals with few anions or none in our tests, it missed measured formation enthalpies by 0.05 eV per atom and volumes by 1.5% on average. Its competing phases and elements may have used any of our builds. Put on one zero, their energies agreed within 0.13 meV per atom in nine of ten, but about one magnetic run in fifty ended in another state."}, "notes": ["A learned potential took the relaxation's first steps, and DFT finished it. No distortion of lower symmetry was looked for, except any that an order of spins or orbitals brings, so the crystal may be unstable against one.", "The hull is built from a list of measured and predicted phases of these elements, in the same method. Most of those were relaxed by a learned potential and then loosely by DFT, which in a few left the potential's cell as it was.", "In our tests the cohesive energies of 22 transition metals missed by 0.4 eV per atom on average, and a compound carries its elements' errors in proportion.", "The states at the Fermi level are averaged over about 0.1 eV.", "A label such as Ga1 counts that element's sites, in the structure's order.", "The formation energy is relative to hcp Y (ferromagnetic in r²SCAN, unlike the real metal; the moments lower that metal by about 40 meV per Y atom), ferromagnetic fcc Ni, fcc Cu and α-Ga.", "Our list of phases has no other structure of this formula, so none was compared."], "values": {"formation_energy_eV_per_atom": -0.416, "energy_above_hull_meV_per_atom": 102, "cohesive_energy_eV_per_atom": 4.0, "band_gap_eV": 0.0, "states_at_fermi_level_per_eV_per_atom": 0.43, "unenhanced_sommerfeld_coefficient_mJ_per_K2_per_mol_of_atoms": 1.0, "density_g_per_cm3": 7.45, "volume_Å3_per_atom": 15.28, "magnetic_order": "none", "dimensions_of_bonding": 3, "is_polar": false, "nearest_neighbours_Å": {"Ni–Ga": 2.46, "Cu–Ga": 2.48, "Y–Ga": 2.95}, "neighbours": {"Y": "8 Ga (6 at 2.95 and 2 at 3.32 Å)", "Ni": "7 Ga (3 at 2.46, 3 at 2.47 and 1 at 2.66 Å) and 3 Cu at 2.90 Å", "Cu": "8 Ga (2 at 2.48 and 6 at 2.53 Å) and 6 Ni at 2.90 Å", "Ga1": "4 Ni (3 at 2.46 and 1 at 2.66 Å), 3 Cu at 2.53 Å, 6 Ga (3 at 2.80 and 3 at 3.02 Å) and 1 Y at 3.32 Å", "Ga2": "3 Ni at 2.47 Å, 1 Cu at 2.48 Å, 3 Ga at 2.80 Å and 3 Y at 2.95 Å"}, "shortest_distances_of_other_pairs_Å": {"Y–Ni": 3.48}, "lowest_mixture_of_other_formulas": [{"formula": "Ni2Ga3", "space_group": "P-3m1", "share_of_atoms": 0.417, "formation_energy_eV_per_atom": -0.426, "structure_is_from": "the Materials Project"}, {"formula": "YNiGa2", "space_group": "Cmmm", "share_of_atoms": 0.333, "formation_energy_eV_per_atom": -0.708, "structure_is_by_analogy": true}, {"formula": "YCu3Ga2", "space_group": "Cmmm", "share_of_atoms": 0.25, "formation_energy_eV_per_atom": -0.417, "structure_is_by_analogy": true}], "energy_above_that_mixture_meV_per_atom": 102}, "structure": {"cell": {"a": 4.064, "c": 25.638}, "sites": [["Y", "3a", 0, 0, 0], ["Ni", "6c", 0, 0, 0.2333], ["Cu", "3b", 0, 0, 0.5], ["Ga", "6c", 0, 0, 0.1295], ["Ga", "6c", 0, 0, 0.4031]], "relaxed_in": "r²SCAN", "before_relaxation": {"source": "a calculated one from the Alexandria database", "space_group": "R-3m", "cell": {"a": 4.114, "c": 25.752}, "sites": [["Y", "3a", 0, 0, 0], ["Ni", "6c", 0, 0, 0.2341], ["Cu", "3b", 0, 0, 0.5], ["Ga", "6c", 0, 0, 0.1288], ["Ga", "6c", 0, 0, 0.4015]]}}, "notes_on_the_results": {"notes": ["The YNiGa₂ in the mixture lies 14 meV per atom below a measured form, which is in space group Cmcm (COD 1523101).", "No lower state came from starting with parallel or opposed spins."]}, "run_times": {"relaxation_and_ground_state": ["The learned potential PET-OMat, first guess at the structure, which DFT may not use (8 atoms): 10 s on 4 vCPUs (AMD EPYC).", "r²SCAN single point, 8 runs (8 atoms): from 13 s (392 k-points, light settings) to 30 s (800 k-points) on 4 vCPUs (Intel Xeon), summing to 2.8 min.", "r²SCAN single point, 4 runs (16 atoms, spin-polarised, light settings): from 6 s (169 k-points) to 27 s (196 k-points) on 16 vCPUs, summing to 71 s.", "r²SCAN relaxation (8 atoms, 392 k-points, 5 steps): 9 s on 16 vCPUs (AMD EPYC).", "r²SCAN single point with band energies (8 atoms, 432 k-points, bands at 213 k-points): 10 s on 16 vCPUs (Intel Xeon).", "Together these used 36 vCPU-minutes."]}}